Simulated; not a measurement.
{"formula": "RbAgF4", "space_group": "I4/mcm", "property": "Bader charges", "method": {"name": "r²SCAN, with Bader's analysis of the density", "program": "our DFT code", "known_error": "In our tests on over 100 crystals, our DFT code's and VASP's mean charges of an element differed by 0.01 e in the median, and by about 0.3 e at most, in perchlorates, where our DFT code's match a calculation with all the electrons."}, "notes": ["A Bader charge is not an oxidation state: in a salt it's usually smaller, and in an alloy it also counts how the atoms share the space.", "Our own script averages the atoms' charges, and gives any maximum of the density on a bond between two like atoms of a non-metal or metalloid to those atoms.", "The remaining notes are on the crystal's structure and ground state.", "In our tests on oxides and fluorides of Cu or Ag that is beyond divalent, the gap in r²SCAN was typically 45 to 65% narrower than HSE06's, which may itself be too wide."], "values": {"mean_charges_e": {"Rb": 0.93, "Ag": 1.53, "F": -0.61}, "mean_basin_volumes_Å3": {"Rb": 25.3, "Ag": 15.6, "F": 16.3}}, "structure": {"cell": {"a": 5.984, "c": 12.238}, "sites": [["Rb", "4a", 0, 0, 0.25], ["Ag", "4d", 0, 0.5, 0], ["F", "16l", 0.1626, 0.6626, 0.1094]], "relaxed_in": "r²SCAN", "starting_structure": "a calculated one, made by putting other elements into a structure from the Materials Project or the Crystallography Open Database and relaxing it with the learned potential PET-OMat"}, "ground_state": {"method": "r²SCAN", "program": "our DFT code", "energy_above_hull_meV_per_atom": 9, "magnetic_order": "none"}, "notes_on_the_results": {"notes": ["The basins leave out 3% of the cell, where the density is under 0.001 electrons per bohr³.", "The remaining notes are on the crystal's structure and ground state.", "The crystal lies 9 meV per atom above another structure of this formula, one built by analogy with a form of RbMnF₄, in space group P2_1/c."]}, "run_times": {"this_property": ["Our DFT code, r²SCAN single point with Bader charges (12 atoms, 200 k-points): 9 s on 4 vCPUs (AMD EPYC)."]}}